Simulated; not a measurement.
{"material": "amorphous La₇₁Ti₁₅Y₁₄ oxide", "family": "amorphous high-κ oxides", "design": {"base": "La", "second": "Ti", "second_percent": 15, "third": "Y", "third_percent": 14, "fourth": null, "fourth_percent": 0, "nitrogen": 0}, "nominal_atomic_percent": {"La": 27.57, "O": 61.17, "Ti": 5.83, "Y": 5.44}, "method": "The learned potential PET-MAD-S 1.6 cooled 6 melts of about 99 atoms (starting temperature 3500 to 4200 K) at 77 to 93 K/ps, with its pressure corrected to DFT's, to 45% of their starting temperature, and then to 300 K in a few ps. r²SCAN+rVV10 then relaxed each glass's atoms and volume at 0 K. Springs kept the hot anions from pairing. So fast a quench leaves more disorder than a real glass has, and the composition may really crystallise or unmix. VASP then calculated the cells in r²SCAN+rVV10 at one k-point, without spin. A cell counts as relaxed if no force is over 0.15 eV/Å. A learned potential proposes how the ions follow a strain or a field, and directions in which it slides are pinned. That can leave one cell's modulus a fifth too high. The moduli are Voigt's averages, an upper bound. Neighbours are counted within 1.32 times the cation's usual distance to its three nearest anions, and their means are over the cations. The mean bond length averages each kind of bond's median. The formation energy is from the elements' crystals and molecules, whose runs had their own cutoff and k-meshes, with no correction. The electrons' responses are plain r²SCAN's. The spectrum is of independent electrons on a finer mesh, with the empty bands raised by HSE06's shift. Tauc's line is fitted where α is 30,000 to 200,000 per cm, and no gap is given where it ends well below the cells' lowest transitions. The index is at 633 nm, from ε∞ in a finite field, with that spectrum's dispersion.", "check_against_measurements": {"summary": "Against measurements on dense films and bulk glasses of oxides and oxynitrides, this method's mean error, and its root-mean-square error in a change, were: density 1% low and 5% (45 cases); Young's modulus 18% low and 21% (29 cases); index 1% high and 3% (34 cases); dielectric constant κ 3% low and 37% (76 cases); Tauc gap 13% low and 23% (31 cases, and 1 with no value). Over amorphous materials of all sorts, they were 1% high and 2% for 50 bond lengths, and 1% high and 13% for 53 coordination numbers. No formation energy or thermal conductivity was compared.", "properties": {"density": {"bar": "met", "least_change_taken_as_resolved": "12%"}, "Young's modulus": {"bar": "missed, with an error in a change of 21% (23% among films), against a bar of 11% and 64% for predicting no change", "least_change_taken_as_resolved": "26%"}, "refractive index": {"bar": "missed, with an error in a change of 4.1% among films, against a bar of 3.5% and 19% for predicting no change", "least_change_taken_as_resolved": "7%"}, "dielectric constant κ": {"bar": "missed, with an error in a change of 37% (45% among films), against a bar of 15% and 90% for predicting no change", "least_change_taken_as_resolved": "57%"}, "Tauc gap": {"bar": "missed, with an error in a change of 23%, against a bar of 9% and 39% for predicting no change", "least_change_taken_as_resolved": "26%"}, "mean bond length": {"bar": "missed, with an error in a change of 2.7% among films, against a bar of 2% and 22% for predicting no change", "least_change_taken_as_resolved": "4%"}, "mean coordination number": {"bar": "missed, with an error in a change of 13% (15% among films), against a bar of 10% and 69% for predicting no change", "least_change_taken_as_resolved": "17%"}}}, "known_limit": "In the comparison with measurements, five of nine films with much La or Zr had a calculated κ of 1.6 to 1.8 times the measured one, though two of LaLuO₃ had a third too little. So a rise in κ that comes from adding either may not be real.", "density_g_per_cm3": {"mean": 5.788, "standard_error": 0.054, "cells": 6}, "youngs_modulus_gpa": {"mean": 88.0, "standard_error": 4.705, "cells": 6}, "refractive_index": {"mean": 2.07, "standard_error": 0.009, "cells": 4}, "static_dielectric_constant": {"mean": 23.246, "standard_error": 0.867, "cells": 4}, "tauc_gap_ev": {"mean": 4.731, "standard_error": 0.066, "cells": 4}, "mean_coordination": {"mean": 6.264, "standard_error": 0.055, "cells": 6}, "mean_bond_length_angstrom": {"mean": 2.374, "standard_error": 0.004, "cells": 6}, "formation_energy_ev_per_atom": {"mean": -3.673, "standard_error": 0.007, "cells": 6}, "reuss_lower_bound_on_youngs_modulus_gpa": 76.79, "neighbours": {"La": {"O": {"number": 6.622, "median_distance_angstrom": 2.465}}, "O": {"La": {"number": 2.984, "median_distance_angstrom": 2.465}, "Ti": {"number": 0.462, "median_distance_angstrom": 1.885}, "Y": {"number": 0.53, "median_distance_angstrom": 2.285}}, "Ti": {"O": {"number": 4.8, "median_distance_angstrom": 1.885}}, "Y": {"O": {"number": 6.031, "median_distance_angstrom": 2.285}}}, "spectrum": {"note": "Near and below the gap it includes the defect states that so fast a quench leaves.", "photon_energy_ev": [3.7, 4.2, 4.7, 5.2, 5.7, 6.2, 6.7, 7.2, 7.7], "epsilon_2": [0.0, 0.0, 0.012, 0.3, 1.099, 2.194, 3.407, 4.835, 5.128]}, "notes_on_the_results": {"remarks": ["HSE06's highest filled and lowest empty levels at Γ, which may be a defect's, lie 4.71, 4.61, 4.79, 4.85 eV apart in the cells. It puts the six levels on each side of the gap 1.16 eV further apart, on average, than r²SCAN does.", "Tauc's line is fitted to the cells' mean r²SCAN spectrum of independent electrons, raised by that much, where α is 30,000 to 200,000 cm⁻¹. α first reaches 10,000 cm⁻¹ at 5.00 eV and 100,000 cm⁻¹ at 5.60 eV.", "The cells' own indices are 2.080, 2.042, 2.083, 2.076, and those cells' mean density is 5.747 g/cm³."]}, "run_times": ["melt and quench on the learned potential PET-MAD-S 1.6 (with VASP's single points, to correct its pressure), 6 runs (98 to 103 atoms): 5,038 to 8,353 s each on 4 vCPUs (AMD EPYC, Intel Xeon).", "r²SCAN+rVV10 relaxation in VASP, 6 runs (98 to 103 atoms): 620 to 3,393 s each on 16 vCPUs (AMD EPYC, Intel Xeon).", "r²SCAN response to a field in VASP, 4 runs (98 to 103 atoms): 2,394 to 4,743 s each on 16 vCPUs (AMD EPYC, Intel Xeon).", "r²SCAN+rVV10 force constants in VASP, 4 runs (98 to 103 atoms): 1,787 to 4,507 s each on 16 vCPUs (AMD EPYC, Intel Xeon).", "r²SCAN+rVV10 elastic constants in VASP, 6 runs (98 to 103 atoms): 1,808 to 3,738 s each on 16 vCPUs (AMD EPYC, Intel Xeon).", "HSE06 levels in VASP, 4 runs (98 to 103 atoms): 411 to 1,087 s each on 16 vCPUs (AMD EPYC, Intel Xeon).", "r²SCAN optical spectrum in VASP, 4 runs (98 to 103 atoms): 1,030 to 2,416 s each on 16 vCPUs (AMD EPYC, Intel Xeon)."]}